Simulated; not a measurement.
{"formula": "LiCrF4", "space_group": "P2_1/c", "property": "band gap", "method": {"name": "HSE06, without phonons or spin–orbit coupling", "program": "dft", "known_error": "In our tests on 44 magnetic insulators of 3d metals, HSE06 missed the measured gap, mostly an edge of absorption, by 0.7 eV on average, and was usually too wide."}, "notes": ["Excitations within a partly filled d shell can absorb light far below this gap.", "Coordinates of k are in the reciprocal axes of the conventional cell.", "The remaining notes are on the crystal's structure and ground state.", "r²SCAN+U can choose the wrong magnetic order, or give one to a crystal that really has none."], "structure": {"cell": {"a": 5.517, "b": 4.577, "c": 5.481, "beta": 113.95}, "sites": [["Li", "2a", 0, 0, 0], ["Cr", "2d", 0.5, 0, 0.5], ["F", "4e", 0.1739, 0.1969, 0.3588], ["F", "4e", 0.3558, 0.7211, 0.6706]], "relaxed_in": "r²SCAN+U (U = 1 eV on Cr)", "starting_structure": "a calculated one from the Alexandria database"}, "values": {"band_gap_eV": 5.16, "gap_type": "indirect, but nearly direct", "valence_top_at": "zone-boundary point k = (0.5, 0.5, 0)", "conduction_bottom_at": "zone-boundary point k = (0.5, 0, 0)", "least_direct_gap_eV": 5.18, "least_direct_gap_at": "zone-boundary point k = (0.5, 0, 0)", "sizes_of_the_largest_moments_within_atomic_spheres_μB": {"Cr": 2.39}}, "ground_state": {"method": "r²SCAN+U", "program": "dft", "energy_above_hull_meV_per_atom": 6, "band_gap_eV": 3.37, "magnetic_order": "antiferromagnetic"}, "notes_on_the_results": {"notes": ["The remaining notes are on the crystal's structure and ground state.", "The crystal lies 6 meV per atom above another structure of this formula, one built by analogy with a form of NaCrF₄, in space group P2_1/c too but with its atoms arranged differently."]}, "run_times": {"this_property": ["HSE06 single point with band energies (12 atoms, 40 k-points, bands at 6 k-points, spin-polarised): 34 s on 16 vCPUs (Intel Xeon)."]}}